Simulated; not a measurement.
{"formula": "Li2CeSmSe4", "space_group": "P2/m", "property": "effective masses", "method": {"name": "r²SCAN without spin–orbit coupling or phonons, as the bare bands' conductivity masses, averaged over each edge's carriers at 300 K", "program": "Our DFT code and BoltzTraP2 26.3.1", "known_error": "We have no test on magnets or on bands as narrow as its holes', whose masses depend strongly on the functional, and whose real carriers often hop as small polarons."}, "notes": ["A carrier's mass is the harmonic mean over directions.", "The distance to the next band is the least at one k-point, among the states within 0.1 eV of the edge.", "Real 4f levels, which are left out, can lie within the gap, and then take the place of a band edge.", "The moments are held in their order, which a real crystal may have lost at 300 K. Another order, even of nearly the same energy, can halve or double a heavy mass.", "Values are capped at 50 mₑ. A heavier mass is only rough, and the interpolation's noise can make it far too light.", "The remaining notes are on the crystal's structure and ground state.", "Sm is calculated as trivalent, with its 4f electrons held in the core, so their moment and levels are left out. Its PAW file is pslibrary's, regenerated with an added f projector that was set by agreement with VASP.", "r²SCAN leaves the 4f electron of trivalent Ce at the Fermi level, which can make an insulator a metal. A partly filled 4f shell has several states in r²SCAN, and a calculation can end in one that is up to 0.1 eV per atom above the lowest. Sm's empty 4f level may really lie below the conduction band, and narrow the gap.", "Beside the open 4f shell of trivalent Ce, Eu or Yb, the gap in r²SCAN usually opens at the 4f levels, and was 4 to 8 times too narrow in our tests on five oxides.", "r²SCAN can choose the wrong magnetic order, or give one to a crystal that really has none."], "caution": "Some of these results are doubtful; see the notes after them.", "structure": {"cell": {"a": 6.95, "b": 4.195, "c": 7.272, "beta": 110.4}, "sites": [["Li", "1a", 0, 0, 0], ["Li", "1f", 0, 0.5, 0.5], ["Ce", "1e", 0.5, 0.5, 0], ["Sm", "1g", 0.5, 0, 0.5], ["Se", "2m", 0.2425, 0, 0.7428], ["Se", "2n", 0.2442, 0.5, 0.2523]], "relaxed_in": "r²SCAN", "starting_structure": "a calculated one from the Alexandria database"}, "values": {"electron_mass_mₑ": 0.59, "electron_masses_by_direction_mₑ": {"at 10° from [10−1]": 0.54, "along b": 0.6, "at 13° from [101]": 0.63}, "electron_density_of_states_mass_mₑ": 0.8, "effective_density_of_conduction_states_at_300_K_per_cm3": 1.8e+19, "distance_to_the_next_conduction_band_of_its_spin_eV": 0.04, "hole_mass_mₑ": "over 50", "hole_masses_by_direction_mₑ": {"at 8° from a": "over 50", "at 8° from the normal to the ab plane": "over 50", "along b": "over 50"}, "hole_density_of_states_mass_mₑ": 29, "effective_density_of_valence_states_at_300_K_per_cm3": 3.9e+21, "distance_to_the_next_valence_band_of_its_spin_eV": 1.3}, "ground_state": {"method": "r²SCAN", "program": "our DFT code", "energy_above_hull_meV_per_atom": 0, "magnetic_order_without_the_4f_moments_of_Sm": "antiferromagnetic", "kind_of_order_is_decided_in_this_method": false}, "notes_on_the_results": {"notes": ["Holes: 490 mₑ at 8° from a, 1400 at 8° from the normal to the ab plane and 2800 along b, with a harmonic mean of 970. Their density-of-states mass, with all bands and valleys, is 29.0 mₑ. At the edge's own wavevector, the next band of its spin lies 1.30 eV lower. Among the states within 0.1 eV of the edge, that vertical distance is no smaller.", "The gap of these bands, 0.72 eV, is well under HSE06's, 2.33, so their edges may be other states than the real ones, or have other shapes.", "The conduction band may be cerium's 4f, which r²SCAN misplaces.", "The magnetic cell is twice as large as the crystal's primitive cell. That folds the bands, so the next band can be the same one, brought from another wavevector.", "The remaining notes are on the crystal's structure and ground state.", "The magnetic order is undecided, since the lowest states are too close to rank with confidence.", "The gap depends on the order: in r²SCAN and on the same k-points, another state, with a net moment of 1.0 μB per formula unit, has a gap that is 0.08 eV narrower."]}, "run_times": {"this_property": ["Our DFT code, r²SCAN single point with band energies, 5 runs (16 atoms, 120 k-points, spin-polarised): from 28 s (bands at 50 k-points) to 3.0 min (bands at 254 k-points) on 16 vCPUs, summing to 8.2 min.", "BoltzTraP2, band interpolation and Boltzmann transport (16 atoms, 12 bands, 458 irreducible k-points): 5 s on 4 vCPUs (AMD EPYC).", "Together these used 2.2 vCPU-hours."]}}